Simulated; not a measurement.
{"material": "amorphous Sb₅S₇₃Te₂₂", "nominal_atomic_percent": {"S": 73.0, "Sb": 5.0, "Te": 22.0}, "how_its_cells_were_made": "A learned potential (a NEP) cooled 6 melts of about 100 atoms (starting temperature 1200 K) at 0.7 K/ps, under 0.3 GPa, and another, PET-MAD, annealed them. VASP, in r²SCAN+rVV10 without spin, then relaxed each glass's atoms and volume at 0 K. The melts were cooled under a load, which was chosen to bring six trial glasses near their measured densities. So fast a quench leaves more disorder than a real glass has, and the composition may really crystallise or unmix.", "cell": "Number 2 of 6. One cell's values scatter about the glass's.", "atoms_in_the_cell": {"S": 74, "Sb": 6, "Te": 22}, "structure": {"method": "A learned potential's quench, last relaxed in r²SCAN+rVV10 by our DFT code.", "cubic_cell_side_angstrom": 14.216, "positions_angstrom": {"S": [[5.58, 2.67, 7.68], [13.67, 13.06, 12.99], [12.3, 7.33, 8.85], [6.93, 0.88, 4.0], [8.1, 1.14, 12.66], [10.32, 12.6, 12.53], [1.28, 11.41, 7.28], [10.02, 1.3, 3.07], [7.29, 10.53, 8.93], [10.65, 6.75, 13.47], [6.87, 1.13, 7.25], [1.4, 4.9, 11.24], [4.75, 7.73, 4.23], [4.26, 5.39, 1.4], [2.45, 5.94, 12.6], [3.0, 0.81, 0.87], [11.79, 13.89, 13.16], [3.77, 11.3, 4.79], [13.09, 13.7, 4.32], [13.88, 11.87, 4.15], [6.71, 13.9, 12.09], [9.26, 4.47, 11.11], [10.87, 2.45, 1.67], [12.33, 10.67, 3.26], [8.48, 8.43, 1.28], [2.41, 5.75, 6.17], [6.72, 5.2, 5.88], [4.76, 2.83, 13.34], [3.27, 0.16, 6.58], [5.27, 10.89, 12.38], [10.98, 11.03, 7.73], [2.18, 10.3, 10.74], [6.25, 14.17, 5.66], [9.8, 5.42, 3.94], [2.58, 13.2, 0.11], [9.82, 7.18, 4.98], [13.82, 0.7, 2.72], [6.16, 7.53, 10.86], [13.17, 8.91, 3.73], [7.61, 3.3, 1.56], [11.01, 9.77, 10.7], [9.71, 11.4, 14.1], [12.91, 3.37, 4.39], [10.8, 0.4, 9.8], [2.48, 3.68, 6.16], [9.26, 3.25, 0.42], [2.21, 11.9, 1.67], [11.78, 12.86, 7.22], [8.01, 8.11, 4.53], [3.1, 4.08, 2.46], [8.37, 9.48, 3.02], [8.33, 11.63, 5.96], [5.39, 11.14, 3.58], [6.75, 13.67, 10.06], [5.57, 11.58, 0.03], [12.8, 0.76, 9.95], [6.07, 4.27, 12.81], [1.6, 2.9, 11.73], [0.34, 2.22, 3.88], [2.93, 9.07, 13.74], [9.97, 10.37, 6.05], [1.64, 13.81, 9.88], [6.75, 10.71, 6.88], [12.93, 5.69, 1.83], [0.96, 6.2, 4.79], [10.48, 0.13, 7.76], [10.2, 13.45, 2.8], [3.95, 9.04, 7.86], [3.17, 8.2, 3.14], [13.33, 6.26, 5.7], [11.93, 2.35, 5.92], [10.58, 8.04, 9.68], [4.74, 5.65, 8.8], [8.19, 12.26, 9.48]], "Sb": [[4.09, 10.15, 1.57], [1.01, 13.91, 7.43], [3.73, 7.73, 9.87], [7.35, 2.96, 11.12], [13.71, 12.74, 10.48], [3.22, 11.31, 8.73]], "Te": [[0.25, 2.69, 13.75], [4.06, 2.05, 9.47], [0.3, 8.91, 9.76], [6.23, 7.86, 0.5], [12.9, 8.55, 6.36], [11.71, 7.61, 1.3], [6.86, 6.5, 8.02], [4.9, 2.57, 3.54], [12.08, 3.32, 12.55], [12.59, 6.04, 12.19], [7.16, 9.33, 12.08], [5.66, 1.5, 1.03], [9.43, 4.53, 8.57], [6.08, 6.06, 2.81], [12.14, 3.65, 7.99], [0.85, 8.72, 0.66], [8.71, 3.9, 5.55], [0.91, 5.89, 0.52], [2.83, 13.51, 4.37], [8.35, 12.69, 1.42], [12.99, 9.25, 12.07], [1.59, 2.91, 8.26]]}}, "density": {"method": "The volume that VASP's r²SCAN+rVV10 gave after the learned potential's quench.", "known_error": "It was about 4% under the measured density in 32 chalcogenide glasses and films.", "g_per_cm3": 3.42}, "thermal_conductivity": {"method": "Calculated by the harmonic theory of Allen and Feldman, in r²SCAN+rVV10 without spin, by our plane-wave PAW DFT code. That relaxed the cell's atoms again at its volume, to 0.003 eV/Å, and found its force constants by perturbation theory, at 300 eV and Γ. They were interpolated to 4×4×4 wavevectors. The long-ranged forces of the Born charges are left out in this cell, where the filled and empty levels at that k-point, which may be a defect's, lie within 0.5 eV, and the levels there are smeared by 0.05 eV. A mode's diffusivity sums its couplings to the others by the heat flux, and we gave that sum's delta function a Gaussian's standard deviation of 0.47 meV, which is four spacings of the lower half of the modes. The modes have Bose–Einstein statistics, and the structure is frozen at every temperature. Anharmonicity, the long free paths of sound waves, any electrons' heat and a film's interfaces are left out.", "known_error": "It usually reads low, and it failed its check on changes. For about 35 chalcogenide glasses and films at room temperature, it gave a median of about 0.75 of the measured value, and 0.6 to 1.15 for eight in ten. Most bulk selenides read about 0.7, as did Ge₂Sb₂Te₅, the best-measured film, while one laboratory's films and two Te-rich glasses mostly read high. It followed the changes among bulk Ge–Ga–Se glasses, but among like tellurides it did worse than assuming none. Other temperatures are unchecked, and many such glasses soften or crystallise below 600 K.", "at_300_k_w_per_m_k": 0.145, "along_x_y_and_z_at_300_k_w_per_m_k": [0.127, 0.16, 0.149], "by_temperature_w_per_m_k": {"100 K": 0.133, "150 K": 0.14, "200 K": 0.143, "250 K": 0.144, "300 K": 0.145, "400 K": 0.146, "500 K": 0.147, "600 K": 0.147}}, "run_times": ["r²SCAN+rVV10 relaxation, perturbation theory and Allen–Feldman sums in our DFT code (102 atoms): 732 s on 16 vCPUs (AMD EPYC)."]}